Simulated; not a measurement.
{"formula": "C16H16NO2Ru", "space_group": "P-1", "property": "refractive index and optical absorption", "method": {"name": "r²SCAN+rVV10 by independent particles, moved to HSE06's gap, without excitons, local fields, phonons or spin–orbit coupling", "program": "dft", "known_error": "In our tests on three crystals of molecules or rare-gas atoms the refractive index was 6 to 9% too high, partly because their relaxed cells are denser than the measured ones."}, "notes": ["If this gap lies between the filled and the empty d levels of Ru, excitations within that shell can absorb light far below it.", "The onsets rest on HSE06's gap, which is too narrow in such crystals, and leave out excitons, which lower a real edge and so take back much of that error, or reverse it. In our two tests, that gap lay 0.3 and 0.4 eV above the measured edge of absorption.", "Coordinates of k are in the reciprocal axes of the conventional cell.", "The remaining notes are on the crystal's structure and ground state.", "In a crystal of molecules, the gap in r²SCAN+rVV10 was typically 35 to 45% narrower than by G₀W₀ in our tests."], "caution": "Some of these results are doubtful; see the notes after them.", "structure": {"cell": {"a": 7.604, "b": 8.421, "c": 11.966, "alpha": 104.91, "beta": 101.6, "gamma": 108.55}, "sites": [["N", "2i", 0.2121, 0.2925, 0.3702], ["H", "2i", 0.0032, 0.6166, 0.7259], ["H", "2i", 0.0529, 0.5842, 0.4464], ["H", "2i", 0.0621, 0.7978, 0.5199], ["H", "2i", 0.1421, 0.7579, 0.3896], ["H", "2i", 0.0699, 0.1223, 0.7114], ["H", "2i", 0.1251, 0.1904, 0.183], ["H", "2i", 0.1641, 0.0799, 0.5886], ["H", "2i", 0.2083, 0.8709, 0.9447], ["H", "2i", 0.3124, 0.539, 0.5742], ["H", "2i", 0.3273, 0.0108, 0.1706], ["H", "2i", 0.3261, 0.2092, 0.7364], ["H", "2i", 0.4713, 0.4666, 0.6571], ["H", "2i", 0.4934, 0.497, 0.8836], ["H", "2i", 0.4639, 0.9811, 0.6353], ["H", "2i", 0.4677, 0.7891, 0.4385], ["H", "2i", 0.513, 0.7979, 0.0423], ["Ru", "2i", 0.1268, 0.4892, 0.935], ["C", "2i", 0.0339, 0.7009, 0.4313], ["C", "2i", 0.1171, 0.2733, 0.9479], ["C", "2i", 0.1328, 0.6231, 0.7878], ["C", "2i", 0.1669, 0.5914, 0.1161], ["C", "2i", 0.171, 0.3464, 0.6502], ["C", "2i", 0.1843, 0.18, 0.674], ["C", "2i", 0.2159, 0.1905, 0.2656], ["C", "2i", 0.2216, 0.4979, 0.767], ["C", "2i", 0.2413, 0.7579, 0.904], ["C", "2i", 0.3282, 0.422, 0.5908], ["C", "2i", 0.3236, 0.2977, 0.4744], ["C", "2i", 0.3288, 0.0894, 0.2583], ["C", "2i", 0.3903, 0.5597, 0.8723], ["C", "2i", 0.4034, 0.7207, 0.9549], ["C", "2i", 0.4404, 0.1988, 0.4753], ["C", "2i", 0.4436, 0.0938, 0.366], ["O", "2i", 0.1198, 0.141, 0.9584], ["O", "2i", 0.3, 0.6625, 0.2068]], "relaxed_in": "r²SCAN+rVV10", "starting_structure": "a measured one from the Crystallography Open Database"}, "values": {"refractive_index_at_long_wavelengths": 1.87, "electronic_permittivity": 3.5, "refractive_index_at_589_nm": 1.93, "refractive_index_at_589_nm_by_polarisation": {"at 52° from a": 1.84, "at 21° from b": 1.92, "at 17° from c": 2.02}, "birefringence_at_long_wavelengths": 0.135, "birefringence_at_589_nm": 0.172, "abbe_number": 19, "onset_of_direct_absorption_at_1_per_μm_eV": 3.43, "onset_above_band_gap_eV": 0.01, "onset_of_direct_absorption_at_10_per_μm_eV": 4.18, "direct_absorption_at_589_nm_per_μm": 0, "efficiency_of_an_ideal_solar_cell_0.5_μm_thick_by_direct_absorption_percent": 0.8}, "ground_state": {"method": "r²SCAN+rVV10", "program": "dft", "energy_above_hull_meV_per_atom": 169, "magnetic_order": "none"}, "notes_on_the_results": {"notes": ["Every transition is moved up by 0.78 eV, which makes the least direct gap 3.43 eV, as in HSE06. That is also its band gap.", "The transition across r²SCAN+rVV10's least direct gap, at the zone-boundary point k = (0.5, 0, 0), is weak: its Kane energy 2|p|²/m is 0.04 eV, as a mean over polarisations. The first transition at that point whose mean Kane energy is 1 eV or more lies 0.70 eV higher.", "Some polarisation reaches 1 per μm at 3.43 eV, but from 3.62 to 3.84 eV none does, and only at 4.47 eV do they all. The first polarisation lies at 54° from c and the last at 36° from b, 63° apart. In between, the strongest absorption falls back to 0.00 per μm, at 3.72 eV.", "Up to 10 eV, the mean ε₂, smoothed by 0.1 eV, has 6 peaks, of which the lowest in energy and the most prominent are 3.9 at 4.3 eV, 4.3 at 6.3 eV, 4.2 at 6.7 eV and 2.2 at 8.2 eV.", "A weaker band lies below the main absorption, and the onset at 1 per μm may be either's.", "The remaining notes are on the crystal's structure and ground state.", "Its volume ends 7% smaller than in the measured structure from which it began. The calculation leaves out thermal and zero-point expansion."]}, "run_times": {"this_property": ["HSE06 single point with band energies (72 atoms, 18 k-points, bands at 7 k-points): 59 s on 32 vCPUs (Intel Xeon).", "r²SCAN+rVV10 single point with independent-particle optics (72 atoms, 36 k-points, 290 bands, k·p interpolation between the k-points): 45 s on 16 vCPUs (AMD EPYC).", "r²SCAN+rVV10 single point with independent-particle optics (72 atoms, 36 k-points, 1 k-point for the optics, 109 empty bands): 66 s on 16 vCPUs (Intel Xeon).", "Together these used 61 vCPU-minutes."]}}